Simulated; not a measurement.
{"film": "NiAl", "face": "NiAl(110)", "precursor": "Ni(Me-amd)2", "co_reactants": ["AlH3(N(CH3)3)"], "abbreviations": {"HMe-amd": "N,N'-dimethylacetamidine, C4H10N2", "Me-amd": "N,N'-dimethylacetamidinate, C4H9N2"}, "about": "A calculated cycle of thermal atomic layer deposition (ALD), in growth on one face of the film itself, so it says nothing of nucleation on another material. Its values are calculated, and use a measurement only where they say so. The precursor and the process may never have been tried, and volatility wasn't calculated. * marks an adsorbed species, (g) a gas and (s) a solid. Formulas show which atoms are joined, and no multiple bonds.", "caveat": "In rev-vdW-DF2's tests of this slab with Cl, CO and an adatom, a finer k-mesh than the energies' moved an energy of adsorption by up to 0.02 eV (1.2%), a wider cell (where the site was the same) by 0.01 eV (1.1%), and more held layers by 0.04 eV (2.9%), where the percentages are of those energies' mean size.", "series": ["Thermal ALD on NiAl(110) with AlH3(N(CH3)3), in which the metal's precursor changes", "Thermal ALD on NiAl(110) from Ni(Me-amd)2, in which the co-reactant changes", "Thermal ALD from Ni(Me-amd)2 and AlH3(N(CH3)3), in which the film or its face changes"], "conditions": "Ni(Me-amd)2 at 10 Pa for 2 s, then AlH3(N(CH3)3) at 100 Pa for 10 s, each followed by 5 s in vacuum.", "method": {"slab": "The slab was cut from the crystal at rev-vdW-DF2's lattice (a = 2.881 Å), and is 6.2 Å thick, with its lowest 50% of atoms held and Al and Ni outermost. In rev-vdW-DF2 it had the lowest surface energy of 8 endings of 5 low-index faces that aren't polar, each in its smallest cell, at chemical potentials midway between those of the film's equilibria with its two neighbouring solids.", "dft": "Plane-wave PAW DFT in our DFT code. Each adsorbed fragment and each step was calculated alone on a slab about 11 to 14 Å wide. Learned potentials proposed poses and paths, and rev-vdW-DF2 gave the structures and the adsorbates' harmonic vibrations. r²SCAN+rVV10, optB88-vdW and RPBE are single points on those. optB88-vdW is close kin to rev-vdW-DF2, so their agreement shows little. RPBE has no dispersion, and can leave a molecule unbound on those structures, which acts as a false barrier to its landing, so its kinetics means little for bulky precursors.", "network": "The steps were listed by rule: the loss of each ligand, the scissions of small fragments, chosen transfers of H and of ligands, and the ways to volatile products. A step outside that list may be faster. A metal complex or silane that any of our cycles doses is taken only in the pose in which it lands, even where a step makes it on the face. Some have a form that is lower by 0.2 to about 2 eV, so such a step can be far too slow. A larger ligand breaks down only by the one or two routes that a rough search with the learned potential PET-MAD found easiest, and takes H in one order. That choice matters: for one Ru precursor, adding other cycles' carbon fragments cut the growth 7 to 600 times, and the precursor's own deposition thousands of times. The co-reactant by itself runs on all this cycle's steps, which depend on the precursor's ligands, so its own deposit, and whether growth counts as self-limited, can differ greatly between cycles on one face.", "rates": "Harmonic transition-state theory, on the adsorbates' own modes less a saddle's lowest, with those under 50 cm⁻¹ raised to that, and ideal gases with their full entropy. There's no tunnelling, and equivalent paths count once. Diffusion and a molecule's landing in its adsorbed state are assumed to have no barrier. An atom joins or leaves a solid, with no barrier, as a bare adatom. On a flat face a lone one usually lies well above the solid, so the last ligand may leave more easily at a real step or island. A metal atom can also do so with one of the face's O, as at a kink, and in a further run with one halogen. Either can give etching, which may or may not be real. Where DFT's layers of a compound film's own elements, or of Al or Zn, gather into islands, atoms also pass straight between those and the solids, which can speed etching as well as growth, though a step's values are a lone adatom's. Other atoms first have to leave theirs.", "simulation": "Our own mean-field rate equations, with 15 sites a nm² and nothing fitted to measurements, ran from the clean face for up to 100 cycles. Residues can go on building up for thousands, so even a growth that isn't marked as still changing may later fall, or stop. By-products never return, one with a metal, Si or B but no C or H leaves no faster than its vapour pressure in that functional allows (where it isn't also a reactant, and the calculated solids and 100 Pa of O2 can make it up; RPBE's is often many powers of ten above the others', and can give false etching), and the face keeps its structure. In a cycle, residues stay on top and block the face, and a solid that their chemical potentials favour is only noted. The precursor was also run by itself, on the steps that all its cycles on this face share, and once more with its metal's carbides, nitrides, oxides and phosphides free to grow and one atomic layer of the film within reach. Any carbon of its own can also become graphite, with no barrier, in a third such run, and in no other. In those three its own O, and its N except on a nitride, are crowded as its other fragments are. No other solid has a surface of its own, so the model can miss the growth of an oxide that ends a real window. The cycles ended sooner only where they repeated exactly, or were very slow to integrate. Any others are marked as still changing if their deposit varied by over 5% plus 0.005 atoms a nm² in the last 30, unless they swing. A swing's mean can depend on the time steps. The metal and each calculated compound of the film's two elements can grow, with no barrier to nucleation or to mixing, though a bare metal atom reaches a compound only through its pure solid, and one atomic layer of the earlier film can react in each cycle, or in the whole of a reactant's run by itself. Many windows rest on that depth. Bare foreign adatoms that are under 1e-20 a site name no solid, unless the face also holds islands of them, or bare carbon chains.", "crowding": "A fragment's binding weakens as in DFT's layers of it, or of one with the same two or more atoms other than H, and steeply beyond the densest, which a small cell can make too sharp for a large ligand. Any other, and NH3, is raised by the layer's spreading pressure times its van der Waals footprint, and if it's volatile by at most its binding. Any attraction in DFT's layers is left out, unless single atoms gather into islands. A gas with a calculated vapour pressure counts as volatile above 1e-4 Pa, a sharp switch that can itself start or stop the growth. Only this cycle's own layers lend their curves, so another cycle on this face may crowd the same fragment differently. A molecule that may lie on top of the layer takes almost no room, so one that evaporates slowly can pile up past a layer. A metal complex's saddle is raised as its reactants are, and any other by the mean of its two sides. There are no hydrogen bonds between unlike species, so NH3 and H2O are hindered too much. In 5678 of our rev-vdW-DF2 calculations of a fragment or a saddle in a layer of another, made after this rule was chosen, the mean rise was 0.52 eV, and 0.80 eV by this rule, whose mean error was 0.50 eV (77% of the rises' mean size). 40% of those layers were of O, CO, Cl or F, and 75% on pure metals. A full layer can jam, since a step's products need their whole size in it, which can give a false lack of growth. Growth can be very sensitive to those sizes: making one residue 7% smaller cut one cycle's a hundredfold, and giving fragments that differ only in H their own sizes, in place of one, moved some onsets by over 200 K, in several functionals alike. The model also assumes that H crowds only H, that bare metal atoms crowd only each other, that a co-reactant's own O, N, halogen, Si, B, Al or Zn species crowd only each other (but for O beside a halide or oxide precursor), and that all the rest crowd each other. In DFT's layers those groups do crowd each other. The assumption stands in for a real layer's defects and for reactions on top of it, so the groups' amounts can add up to more than a real face holds. One further run has a single group. Where a layer was calculated in two cells, and its lone fragment binds more strongly in the wider one than in the narrower, that gain is left out, as is any smaller repulsion. Once off its Al, the alane's amine is crowded with the precursor's residues, on its own layer's curve, but is raised by at most its binding."}, "checks_against_measurements": ["This model missed our pass mark against published processes (70% of each outcome right, and temperatures within 50 K, better than guessing their median and 75% in order). So did an earlier version, whose cases guided its changes. It ran at its own doses, on flat faces, and is fitted to no case, but wasn't built blind to any. Growth counted, self-limited or not, at any temperature that the paper tried, unless one foreign solid stayed favoured. The figures are rev-vdW-DF2's. Its new cases are too few for a pass. Of 6 processes that grew the metal, it grew it in 3, but all of those are just old cases with one more dose. In 6 that grew an oxide or a nitride, it grew no metal, but nothing else either. For 7 precursors, its temperatures of decomposition were a mean 219 K from the published ones (42% of the absolute temperature; +162 K with its sign), or 120 K (23%; +40 K) if their carbon can become graphite, against 85 K for guessing their median. Many of the published ones are only upper bounds, and one is disputed. On the old cases, which are no test of the changes, it grew the metal in 19 of the 24 that did (RPBE in 4, and rev-vdW-DF2 in 2 if every adsorbate crowds every other), and wrongly in 3 of the 11 that didn't. It was off by 78 K (16%; +58 K) in 18 lowest reported temperatures of growth, against 47 K for guessing, and by 267 K (50%; +255 K) in 8 of decomposition, or 126 K (24%; +37 K) with graphite, against 86 K. Temperatures outside 50 to 650 °C count as those ends, and without graphite 9 of the 15 precursors didn't decompose below 650 °C. Most of the processes that grew the metal burn the ligands of Ru, Rh or Ir, and none confirms the model's growth from a chloride, or of a silicide or an aluminide.", "Against the tabulated enthalpies of 26 whole reactions of 12 precursors (halides, carbonyls and RuO₄), for each molecule of precursor, the mean absolute error was 1.57 eV (47% of the mean size) in rev-vdW-DF2, 1.59 (47%) in r²SCAN+rVV10, 1.94 (57%) in optB88-vdW and 1.76 (52%) in RPBE. Every one was too far uphill in every method, so the methods' spread doesn't show this error. VASP repeated three of them in all but RPBE, and was a further 0.05 to 0.36 eV uphill (2% to 13% of the error). In rev-vdW-DF2, 93 differences between them of over 0.3 eV (5.1 on average) were 15% off, and 95% had the right sign. So rev-vdW-DF2 missed our pass mark (0.5 eV and 15%). For 3 that burn two precursors' ligands, the mean absolute error was 5.53 eV (8.9% of the mean size) in rev-vdW-DF2, 4.46 (7.1%) in r²SCAN+rVV10, 5.67 (9.1%) in optB88-vdW and 4.88 (7.8%) in RPBE. So rev-vdW-DF2 missed our pass mark (the same).", "Against 15 barriers of small molecules on Ru, Rh, Ir and NiAl, derived from measurements (three are those of functionals that match molecular beams, one of them RPBE), the mean absolute error was 0.41 eV (46% of the mean size) in rev-vdW-DF2, 0.50 (55%) in r²SCAN+rVV10, 0.35 (39%) in optB88-vdW and 0.16 (18%) in RPBE. On average rev-vdW-DF2 put the 7 from the gas 0.56 eV (77%) too low, the 5 splittings on the surface 0.29 eV (31%) too low and the 3 recombinations 0.28 eV (22%) too high. In rev-vdW-DF2, 29 differences between them of over 0.2 eV (0.87 on average) were 58% off, and 86% had the right sign. So rev-vdW-DF2 missed our pass mark (0.2 eV and 25%, with differences under 50% off and 85% right in sign). RPBE met it. Trends between faces are barely tested. No measured case had a halogen, a precursor or a large ligand, or was on Mo or a silicide.", "Against 9 binding energies of H, O and small molecules on Ru, Rh and Ir, derived from measurements, the mean absolute error was 0.33 eV (29% of the mean size) in rev-vdW-DF2, 0.49 (43%) in r²SCAN+rVV10, 0.33 (29%) in optB88-vdW and 0.29 (25%) in RPBE. In rev-vdW-DF2, all of them were too strong. RPBE's error is mostly that of NH₃ and two alkanes, which it binds too weakly or not at all. In rev-vdW-DF2, 7 differences between them of over 0.2 eV (0.61 on average) were 25% off, and 100% had the right sign. So rev-vdW-DF2 missed our pass mark (0.2 eV and 25%, with differences under 50% off and 85% right in sign). Trends between faces are barely tested. No measured case had a halogen, a precursor or a large ligand, or was on Mo or a compound."], "this_network": {"fragments": 66, "steps": {"with a saddle": 99, "with an estimated top": 1}, "layers": 15}, "how_steps_are_given": "Each functional's list is the reaction energy and the barrier (electronic, in eV), and log10 of the rate constant per second at 200, 300 and 400 °C. All are for the bare face, and count from reactants that lie apart, so crowding changes them. A rate is the constant times each reactant's coverage, and a landing's is for one site at its dose's pressure. The bonds and the prefactor are rev-vdW-DF2's, and the prefactor goes with the electronic barrier at 300 °C. The lists of fastest steps rank only scissions, chosen transfers and desorption, and not additions or most other reverse steps, which may be faster.", "cycle": {"simulation": "rev-vdW-DF2's at 50 °C", "outcome": "the cycles deposit an excess of the co-reactant's metal, off the film's composition, with solid AlN favoured; a dose converts or removes nearly all of the main solid within reach, so the amounts may depend on that assumed depth; the co-reactant by itself, from the clean face, goes on depositing its own metal", "its last cycle's balance for each Ni atom, to two figures, without traces but with side reactions, which an endless supply of gas can make huge": "Ni(Me-amd)2(g) + 11000 AlH3(N(CH3)3)(g) → 0.99 NiAl3(s) + 11000 Al(s) + 2 AlH2(Me-amd)(g) + 11000 N(CH3)3(g) + 17000 H2(g)", "route": "One closed route along that cycle's net flows, for one unit of NiAl3. Others run beside it, so its net reaction needn't be the balance.", "net": {"reaction": "Ni(Me-amd)2(g) + 5 AlH3(N(CH3)3)(g) → NiAl3(s) + 2 AlH2(Me-amd)(g) + 5 N(CH3)3(g) + 11/2 H2(g)", "electronic energy, and free energy at 200, 300 and 400 °C with each gas at 1 bar, in eV": {"rev-vdW-DF2": [-3.79, -7.96, -8.76, -9.57], "r²SCAN+rVV10": [-3.64, -7.81, -8.61, -9.42], "optB88-vdW": [-3.13, -7.3, -8.1, -8.91], "RPBE": [-4.74, -8.9, -9.7, -10.51]}, "agreement": "The functionals agree on the sign at 300 °C, where they differ by up to 1.60 eV, or 18% of its mean size.", "by_other_methods": {"about": "Enthalpy at 298 K, partly from measurement. The gases and the solid's free atoms are in each method, in Gaussians, with rev-vdW-DF2's vibrations. The atoms condense by their elements' measured enthalpies of sublimation (CRC Handbook, 2000), and a compound forms from its elements in rev-vdW-DF2. It has no spin–orbit coupling, whose lowering of a heavy atom would put deposition further downhill. No rate or simulation uses it. Against the tabulated enthalpies of 12 reductions of gaseous halides and oxides by H₂, the mean absolute error was 0.46 eV (20% of the mean size) in ωB97M-V, 0.55 (23%) in ωB97M(2) and 0.35 (15%) in CCSD(T). So ωB97M-V missed our pass mark (0.5 eV and 15%). On the 26 reactions by which the slabs' methods were checked, the mean absolute error was 0.72 eV (21% of the mean size) in ωB97M-V, 0.85 (25%) in ωB97M(2) and 0.32 (9.4%) in CCSD(T). On the 3 that burn ligands, the mean absolute error was 1.68 eV (2.7% of the mean size) in ωB97M-V, 1.68 (2.7%) in ωB97M(2) and 0.32 (2.1%) in CCSD(T) (on the 1 that gave a value). No scored case had Rh or Ir. The double hybrid ωB97M(2) can break down on Ni and Co complexes: it gives 4.0 eV for Ni(CO)4 → Ni + 4 CO, over twice CCSD(T)'s 1.9. No scored case had Co.", "enthalpy_at_25_°C_eV": {"CCSD(T)": -3.12, "ωB97M-V": -3.59, "ωB97M(2)": -2.61}}}, "doses": [{"dose": "Ni(Me-amd)2", "sum": "Ni(Me-amd)2(g) + 3 Al* → NiAl3(s) + 2 Me-amd*", "steps": [{"step": "Ni(Me-amd)2(g) → Ni(Me-amd)2*", "rev-vdW-DF2": [-3.33, 0.0, 3.7, 3.7, 3.7], "r²SCAN+rVV10": [-3.45, 0.0, 3.7, 3.7, 3.7], "optB88-vdW": [-3.51, 0.0, 3.7, 3.7, 3.7], "RPBE": [-0.98, 0.0, 3.7, 3.2, 2.1]}, {"step": "Ni(Me-amd)2* → Ni(Me-amd)* + Me-amd*", "rev-vdW-DF2": [-0.01, 0.42, 8.2, 9.0, 9.5], "r²SCAN+rVV10": [0.05, 0.49, 7.5, 8.4, 9.0], "optB88-vdW": [-0.05, 0.39, 8.6, 9.3, 9.8], "RPBE": [-0.51, 0.38, 8.7, 9.4, 9.9], "bonds_at_the_saddle": "Ni–N 3.11 Å", "log10_prefactor": 12.7}, {"step": "Ni(Me-amd)* → Ni* + Me-amd*", "rev-vdW-DF2": [0.23, 0.43, 7.6, 8.4, 9.0], "r²SCAN+rVV10": [0.32, 0.49, 7.1, 8.0, 8.6], "optB88-vdW": [0.21, 0.44, 7.5, 8.4, 8.9], "RPBE": [0.38, 0.78, 3.9, 5.4, 6.4], "bonds_at_the_saddle": "Ni–N 3.21 Å", "log10_prefactor": 12.2}, {"step": "Ni* → Ni(s)", "reaction_energy_eV": {"rev-vdW-DF2": -0.96, "r²SCAN+rVV10": -1.2, "optB88-vdW": -0.92, "RPBE": -0.87}}, {"step": "1/3 Ni(s) + Al* → 1/3 NiAl3(s)", "times": "3", "reaction_energy_eV": {"rev-vdW-DF2": -0.74, "optB88-vdW": -0.7, "RPBE": -0.86}}]}, {"dose": "AlH3(N(CH3)3)", "sum": "5 AlH3(N(CH3)3)(g) + 2 Me-amd* → 2 AlH2(Me-amd)(g) + 3 Al* + 5 N(CH3)3(g) + 11/2 H2(g)", "steps": [{"step": "AlH3(N(CH3)3)(g) → AlH3(N(CH3)3)*", "times": "5", "rev-vdW-DF2": [-1.94, 0.0, 4.9, 4.9, 4.9], "r²SCAN+rVV10": [-2.34, 0.0, 4.9, 4.9, 4.9], "optB88-vdW": [-1.83, 0.0, 4.9, 4.9, 4.9], "RPBE": [-1.05, 0.0, 4.9, 4.9, 4.9]}, {"step": "AlH3(N(CH3)3)* → AlH2(N(CH3)3)* + H*", "times": "5", "rev-vdW-DF2": [-0.12, 0.1, 12.4, 12.6, 12.7], "r²SCAN+rVV10": [-0.17, 0.09, 12.5, 12.7, 12.8], "optB88-vdW": [-0.08, 0.12, 12.2, 12.4, 12.5], "RPBE": [-0.11, 0.1, 12.4, 12.5, 12.6], "bonds_at_the_saddle": "Al–H 2.33 Å", "log10_prefactor": 13.4}, {"step": "AlH2(N(CH3)3)* → AlH(N(CH3)3)* + H*", "times": "3", "rev-vdW-DF2": [-0.03, 0.16, 11.9, 12.1, 12.3], "r²SCAN+rVV10": [-0.09, 0.15, 12.0, 12.3, 12.4], "optB88-vdW": [0.01, 0.19, 11.6, 11.9, 12.1], "RPBE": [-0.03, 0.16, 11.9, 12.2, 12.3], "bonds_at_the_saddle": "Al–H 2.59 Å", "log10_prefactor": 13.5}, {"step": "AlH2(N(CH3)3)* → AlH2* + N(CH3)3*", "times": "2", "rev-vdW-DF2": [0.13, 0.71, 6.6, 7.8, 8.7], "r²SCAN+rVV10": [0.17, 0.81, 5.5, 6.9, 7.9], "optB88-vdW": [0.13, 0.69, 6.8, 8.0, 8.8], "RPBE": [0.28, 0.56, 8.1, 9.1, 9.8], "bonds_at_the_saddle": "Al–N 3.65 Å", "log10_prefactor": 14.0}, {"step": "AlH(N(CH3)3)* → AlH* + N(CH3)3*", "times": "3", "rev-vdW-DF2": [0.06, 0.64, 7.0, 8.1, 8.9], "r²SCAN+rVV10": [0.11, 0.76, 5.7, 7.1, 8.0], "optB88-vdW": [0.04, 0.61, 7.3, 8.4, 9.1], "RPBE": [0.22, 0.49, 8.6, 9.4, 10.0], "bonds_at_the_saddle": "Al–N 3.53 Å", "log10_prefactor": 13.7}, {"step": "AlH2* + Me-amd* → AlH2(Me-amd)*", "times": "2", "rev-vdW-DF2": [-0.6, 0.08, 10.7, 10.8, 10.9], "r²SCAN+rVV10": [-0.75, 0.02, 11.3, 11.4, 11.4], "optB88-vdW": [-0.51, 0.13, 10.1, 10.4, 10.5], "RPBE": [-1.04, 0.35, 7.8, 8.4, 8.9], "bonds_at_the_saddle": "Al–N 3.64 Å", "log10_prefactor": 11.5}, {"step": "AlH2(Me-amd)* → AlH2(Me-amd)(g)", "times": "2", "rev-vdW-DF2": [2.15, 2.15, -5.0, -1.2, 1.5], "r²SCAN+rVV10": [2.62, 2.62, -10.0, -5.3, -2.0], "optB88-vdW": [2.04, 2.04, -3.8, -0.2, 2.3], "RPBE": [1.33, 1.33, 3.8, 6.1, 7.7], "log10_prefactor": 17.7}, {"step": "N(CH3)3* → N(CH3)3(g)", "times": "5", "rev-vdW-DF2": [1.01, 1.01, 7.0, 8.6, 9.8], "r²SCAN+rVV10": [1.1, 1.1, 6.0, 7.8, 9.0], "optB88-vdW": [1.09, 1.09, 6.1, 7.9, 9.1], "RPBE": [0.15, 0.15, 13.0, 13.1, 13.1], "log10_prefactor": 17.5}, {"step": "AlH* → Al* + H*", "times": "3", "rev-vdW-DF2": [0.31, 0.59, 7.1, 8.2, 8.9], "r²SCAN+rVV10": [0.34, 0.68, 6.2, 7.4, 8.2], "optB88-vdW": [0.37, 0.63, 6.7, 7.8, 8.6], "RPBE": [0.43, 0.7, 5.9, 7.2, 8.1], "bonds_at_the_saddle": "Al–H 2.43 Å", "log10_prefactor": 13.3}, {"step": "2 H* → H2*", "times": "11/2", "note": "Its top is the highest of several saddles.", "rev-vdW-DF2": [0.57, 0.78, 5.4, 6.9, 7.9], "r²SCAN+rVV10": [0.86, 0.87, 4.4, 6.1, 7.3], "optB88-vdW": [0.44, 0.78, 5.5, 7.0, 8.0], "RPBE": [0.36, 0.74, 5.8, 7.3, 8.3], "bonds_at_the_saddle": "H–H 1.26 Å", "log10_prefactor": 13.8}, {"step": "H2* → H2(g)", "times": "11/2", "rev-vdW-DF2": [0.04, 0.04, 11.8, 11.7, 11.6], "r²SCAN+rVV10": [0.04, 0.04, 11.8, 11.7, 11.6], "optB88-vdW": [0.05, 0.05, 11.6, 11.6, 11.5], "RPBE": [-0.01, 0.0, 12.3, 12.1, 11.9], "log10_prefactor": 12.0}]}]}, "competing_reactions": {"fastest_steps_of_each_reactant_and_ligand": {"Ni(Me-amd)2*": [{"step": "Ni(Me-amd)2* → Ni(Me-amd)* + Me-amd*", "values": "as above"}, {"step": "Ni(Me-amd)2* → Ni(CH3NC(CH3)NCH2)(Me-amd)* + H*", "rev-vdW-DF2": [0.32, 1.11, 1.9, 3.7, 5.0], "r²SCAN+rVV10": [0.07, 0.97, 3.4, 4.9, 6.0], "optB88-vdW": [0.48, 1.26, 0.3, 2.3, 3.8], "RPBE": [0.88, 1.54, -2.7, -0.1, 1.7], "bonds_at_the_saddle": "C–H 1.58 Å", "log10_prefactor": 13.4}, {"step": "Ni(Me-amd)2* + H* → Ni(Me-amd)* + HMe-amd*", "note": "Its top is the highest of several saddles.", "rev-vdW-DF2": [0.32, 1.16, 0.4, 2.4, 3.9], "r²SCAN+rVV10": [0.37, 1.25, -0.6, 1.7, 3.3], "optB88-vdW": [0.34, 1.24, -0.5, 1.7, 3.3], "RPBE": [0.22, 1.4, -2.2, 0.3, 2.1], "bonds_at_the_saddle": "Ni–N 1.98 Å, N–H 1.42 Å", "log10_prefactor": 12.6}, {"step": "Ni(Me-amd)2* → Ni(Me-amd)2(g)", "rev-vdW-DF2": [3.33, 3.33, -13.2, -7.2, -3.0], "r²SCAN+rVV10": [3.45, 3.45, -14.4, -8.2, -3.8], "optB88-vdW": [3.51, 3.51, -15.0, -8.7, -4.3], "RPBE": [0.98, 0.98, 11.9, 13.1, 13.1], "log10_prefactor": 22.1}], "AlH3(N(CH3)3)*": [{"step": "AlH3(N(CH3)3)* → AlH2(N(CH3)3)* + H*", "values": "as above"}, {"step": "AlH3(N(CH3)3)* → AlH3* + N(CH3)3*", "note": "Its top isn't a converged saddle, but is held where a learned potential's was.", "rev-vdW-DF2": [0.21, 6.3, 7.8, 8.8], "r²SCAN+rVV10": [0.3, 0.92, 5.3, 7.0, 8.1], "optB88-vdW": [0.16, 6.3, 7.8, 8.8], "RPBE": [0.38, 0.64, 8.3, 9.4, 10.2], "log10_prefactor": 15.0}, {"step": "AlH3(N(CH3)3)* → AlH3(N(CH3)3)(g)", "rev-vdW-DF2": [1.94, 1.94, -2.9, 0.6, 3.0], "r²SCAN+rVV10": [2.34, 2.34, -7.1, -2.9, 0.0], "optB88-vdW": [1.83, 1.83, -1.7, 1.6, 3.8], "RPBE": [1.05, 1.05, 6.6, 8.4, 9.6], "log10_prefactor": 17.7}], "Me-amd*": [{"step": "Me-amd* → CH3NC(CH3)NCH2* + H*", "rev-vdW-DF2": [0.25, 1.07, 2.5, 4.3, 5.5], "r²SCAN+rVV10": [0.05, 0.94, 4.0, 5.5, 6.5], "optB88-vdW": [0.39, 1.22, 1.0, 3.0, 4.4], "RPBE": [0.58, 1.4, -0.9, 1.4, 3.1], "bonds_at_the_saddle": "C–H 1.57 Å", "log10_prefactor": 13.7}], "N(CH3)3*": [{"step": "N(CH3)3* → N(CH3)3(g)", "values": "as above"}, {"step": "N(CH3)3* → CH3N(CH2)CH3* + H*", "rev-vdW-DF2": [0.48, 1.29, 0.3, 2.4, 3.9], "r²SCAN+rVV10": [0.32, 1.23, 0.9, 2.9, 4.4], "optB88-vdW": [0.58, 1.41, -1.0, 1.4, 3.0], "RPBE": [0.74, 1.51, -2.1, 0.5, 2.3], "bonds_at_the_saddle": "C–H 1.55 Å", "log10_prefactor": 13.7}]}, "the_precursor_alone": {"about": "One dose and purge of the precursor on the clean face at 400 °C, in rev-vdW-DF2's simulation.", "gases_given_off_less_taken_up_per_nm2": {"CH3NC(CH3)NCH2(g)": 9600, "H2(g)": 7700, "Ni(Me-amd)2(g)": -6400, "HCN(g)": 3000, "CH3NCCH2(g)": 1500, "CH3CHNCH3(g)": 1500, "HMe-amd(g)": 300}, "left_on_each_nm2": {"CN*": 4.9, "Ni*": 1.7, "N*": 0.22}, "one_of_its_routes": "Ni(Me-amd)2(g) → Ni(s) + 2 CH3NC(CH3)NCH2(g) + H2(g)", "steps": [{"step": "Ni(Me-amd)2(g) → Ni(Me-amd)2*", "values": "as above"}, {"step": "Ni(Me-amd)2* → Ni(Me-amd)* + Me-amd*", "values": "as above"}, {"step": "Ni(Me-amd)* → Ni* + Me-amd*", "values": "as above"}, {"step": "Me-amd* → CH3NC(CH3)NCH2* + H*", "times": "2", "values": "as above"}, {"step": "CH3NC(CH3)NCH2* → CH3NC(CH3)NCH2(g)", "times": "2", "rev-vdW-DF2": [2.4, 2.4, -5.7, -1.4, 1.6], "r²SCAN+rVV10": [2.71, 2.71, -9.0, -4.2, -0.7], "optB88-vdW": [2.41, 2.41, -5.8, -1.5, 1.5], "RPBE": [0.96, 0.96, 9.6, 11.2, 12.4], "log10_prefactor": 19.7}, {"step": "2 H* → H2*", "values": "as above"}, {"step": "H2* → H2(g)", "values": "as above"}, {"step": "Ni* → Ni(s)", "values": "as above"}]}, "by_thermodynamics": {"about": "Each reactant's most favourable overall reaction by itself or with the film, whatever its rate, among the calculated solids and this network's gases, by rev-vdW-DF2's free energy at 300 °C.", "Ni(Me-amd)2": {"reaction": "23/2 NiAl(s) + Ni(Me-amd)2(g) → 5/2 Ni5Al3(s) + 4 AlN(s) + 7/2 C(s) + 9/2 CH4(g)", "electronic energy, and free energy at 200, 300 and 400 °C with each gas at 1 bar, in eV": {"rev-vdW-DF2": [-12.3, -13.9, -14.15, -14.4], "r²SCAN+rVV10": [-12.71, -14.31, -14.57, -14.81], "optB88-vdW": [-13.36, -14.96, -15.22, -15.46], "RPBE": [-10.34, -11.93, -12.19, -12.44]}, "agreement": "The functionals agree on the sign at 300 °C, where they differ by up to 3.03 eV, or 22% of its mean size."}, "AlH3(N(CH3)3)": {"reaction": "AlH3(N(CH3)3)(g) → AlN(s) + 3 CH4(g)", "electronic energy, and free energy at 200, 300 and 400 °C with each gas at 1 bar, in eV": {"rev-vdW-DF2": [-4.87, -5.97, -6.21, -6.44], "r²SCAN+rVV10": [-5.29, -6.39, -6.63, -6.86], "optB88-vdW": [-4.94, -6.04, -6.27, -6.5], "RPBE": [-4.98, -6.09, -6.32, -6.55]}, "agreement": "The functionals agree on the sign at 300 °C, where they differ by up to 0.42 eV, or 7% of its mean size."}}, "decomposition_in_the_gas": {"method": "Single points in Gaussian bases in our DFT code, on PBE0-D3(BJ) structures, for the single steps that a search with the learned potential OrbMol-v2 found likeliest. Saddles have transition-state theory's rates, and bonds that break without one a ceiling, from rejoining at every collision. The rates are for 10 Pa of the vapour in 100 Pa of N2, and are forward ones alone, so less is lost where the products rejoin. Surfaces, chains and routes of several steps aren't counted, and can be far faster. Against 5 measured rates of silanes' and aluminium alkyls' eliminations at high pressure, the rates were off by a mean factor of 18.1 in ωB97M-V, 19.8 in PBE0-D3(BJ) and 86.0 in r²SCAN-D4. As free-energy barriers, in ωB97M-V, 8 differences between them of over 0.2 eV (0.68 on average) were 29% off, and 100% had the right sign. So ωB97M-V missed our pass mark (tenfold, with differences under 50% off and 85% right in sign). No transition metal's rate was checked, nor the slowing at low pressure. These rates aren't in the simulation.", "Ni(Me-amd)2": {"fastest_at_400_°C": "Ni(Me-amd)2 → NiH(Me-amd) + CH3NC(CH3)NCH2", "doubts": ["Some of these results are doubtful; see the notes after them."], "log10 of a ceiling on the calculated channels' forward rate per second at 200, 300 and 400 °C": {"ωB97M-V": [-7.4, -2.3, 1.3], "PBE0-D3(BJ)": [-8.8, -3.4, 0.4], "r²SCAN-D4": [-7.5, -3.5, -0.3], "ωB97M(2)": [-10.5, -4.7, -1.8], "CCSD(T)": [-9.3, -5.1, -1.8]}, "notes_on_the_results": {"doubts": ["The fastest channel, Ni(Me-amd)2 → NiH(Me-amd) + CH3NC(CH3)NCH2, needs a change of spin, so its real rate may be lower by many powers of ten.", "ωB97M-V's energy of Ni(Me-amd)2 → NiH(Me-amd) + CH3NC(CH3)NCH2 is 43 kJ/mol below CCSD(T)'s 326 (both electronic), so the main value is unsure.", "The energy of Ni(Me-amd)2 → NiH(Me-amd) + CH3NC(CH3)NCH2 by ωB97M(2) lies 43 kJ/mol outside the other functionals' 283 to 305 (all electronic). Either side may be wrong."]}}, "AlH3(N(CH3)3)": {"fastest_at_400_°C": "AlH3(N(CH3)3) → AlH3 + N(CH3)3", "log10 of a ceiling on the calculated channels' forward rate per second at 200, 300 and 400 °C": {"ωB97M-V": [2.3, 4.2, 5.3], "PBE0-D3(BJ)": [2.3, 4.2, 5.3], "r²SCAN-D4": [2.0, 4.1, 5.2], "ωB97M(2)": [2.2, 4.2, 5.3], "CCSD(T)": [2.1, 4.1, 5.3]}}}}, "simulated_growth": {"about": "Simulated every 25 °C. Growth is the metal's atoms a nm² in the last cycle, and counts from 0.15. It's unlimited, as in chemical vapour deposition, if it's over 30 or if a dose of the precursor by itself still deposits over a quarter as much after 200 to 1,900 s of it, on the shared steps, which lack any traps or routes that this cycle's add. That deposit may then still be changing, by tenfold or more. What one reactant deposits otherwise is named at about that share, and etching is a net loss of the metal. Such rates assume an endless supply of gas. Self-limited growth needn't be saturated, since the cycle may clear the residues that stop a reactant by itself. A window is where growth is self-limited, the metal's share of the deposit is within 9 at.% of the film's, the precursor doesn't go on depositing with its residues, and no foreign solid is named. One is named only if it's favoured at the end of every dose (in unlimited growth, of the precursor's), among the elements and the incomplete set of compounds, nearly all binary, that were calculated. The face also has to hold over one atom a nm² of each of its foreign elements, even if only in whole ligands, so a solid may be favoured within a window too. Of several, the one that gains most for each of its atoms is named, though another may be more stable. All four functionals put every checked deposition from a halide, a carbonyl or RuO4 too far uphill, by about half of its enthalpy's mean size, so a lack of growth, or etching, may be false even where they agree.", "doubt": "Any metal from the precursor by itself grows at this compound face's rates, though it would soon cover the face, so such growth may be false. As the precursor lands, a ligand already lets go of much of its hold on the metal, so its binding includes that, and its first barriers aren't those of the whole molecule. Whether a search finds such a form is partly chance, and can make similar precursors' binding differ by over 2 eV. The precursor's carbon has no sink in the model's main runs, so any that stays shuts the face, and limits the growth by assumption. A lack of deposition by the precursor alone, or a window's upper end, is therefore no sign that it's stable. In the other limit, if its carbon can also become graphite with no barrier, which may be too easy, the precursor alone first goes on depositing at 75 °C in rev-vdW-DF2. Only bare C atoms and chains become graphite, so any other fragments can jam the face, and delay that by over 100 K. In rev-vdW-DF2 at 50 to 400 °C a dose converts or removes nearly all of the main solid in the one layer within reach, so with a deeper reach it might go on.", "rev-vdW-DF2": {"outcomes": {"50 to 100 °C": "the cycles deposit an excess of the co-reactant's metal, off the film's composition, with solid AlN favoured; a dose converts or removes nearly all of the main solid within reach, so the amounts may depend on that assumed depth; the co-reactant by itself, from the clean face, goes on depositing its own metal", "125 to 500 °C": "unlimited growth, off the film's composition, with solid C favoured; a dose converts or removes nearly all of the main solid within reach, so the amounts may depend on that assumed depth; the co-reactant by itself, from the clean face, goes on depositing its own metal", "525 to 650 °C": "unlimited growth, off the film's composition, with solid C favoured; the co-reactant by itself, from the clean face, goes on depositing its own metal"}, "°C": [100, 150, 200, 250, 300, 350, 400], "Ni in a cycle": [6.9, 160, 2000, 14000, 52000, 83000, 69000], "Al in a cycle": [1400000, 14000000, 13000000, 12000000, 12000000, 11000000, 11000000], "Ni from the precursor alone, with no sink for its carbon": [0.73, 17, 800, 3800, 6700, 6100, 5500], "Ni from the precursor alone, if its residues can form solids, and its carbon graphite, with no barrier": [0.73, 17, 800, 3800, 6200, 3600, 3200], "atoms from AlH3(N(CH3)3) alone, in one dose after a long exposure of the clean face": [1400000, 14000000, 13000000, 12000000, 12000000, 11000000, 11000000], "C left in broken ligands by its first dose": [5.2, 4.1, 4.9, 5.3, 5.4, 5.1, 4.9]}, "r²SCAN+rVV10": {"outcomes": {"50 °C": "no growth of NiAl", "75 °C": "no growth of NiAl, with solid C favoured", "100 °C": "growth, with solid C favoured; the co-reactant by itself, from the clean face, goes on depositing its own metal", "125 to 150 °C": "growth, off the film's composition, with solid AlN favoured; the co-reactant by itself, from the clean face, goes on depositing its own metal", "175 to 200 °C": "the cycles deposit an excess of the co-reactant's metal, off the film's composition, with solid AlN favoured; the co-reactant by itself, from the clean face, goes on depositing its own metal", "225 to 325 °C": "the cycles deposit an excess of the co-reactant's metal, off the film's composition, with solid AlN favoured; a dose converts or removes nearly all of the main solid within reach, so the amounts may depend on that assumed depth; the co-reactant by itself, from the clean face, goes on depositing its own metal", "350 to 375 °C": "unlimited growth, off the film's composition, with solid AlN favoured; a dose converts or removes nearly all of the main solid within reach, so the amounts may depend on that assumed depth; the co-reactant by itself, from the clean face, goes on depositing its own metal", "400 to 450 °C": "unlimited growth, off the film's composition, with solid AlN favoured; the co-reactant by itself, from the clean face, goes on depositing its own metal", "475 to 625 °C": "unlimited growth, off the film's composition, with solid C favoured; the co-reactant by itself, from the clean face, goes on depositing its own metal", "650 °C": "unlimited growth, off the film's composition, with solid C favoured; a dose converts or removes nearly all of the main solid within reach, so the amounts may depend on that assumed depth; the co-reactant by itself, from the clean face, goes on depositing its own metal"}, "°C": [100, 150, 200, 250, 300, 350, 400], "Ni in a cycle": [0.16, 2.3, 2.9, 7.2, 3.8, 4.1, 6.3], "Al in a cycle": [0.2, 15, 500, 8900, 95000, 690000, 3800000], "Ni from the precursor alone, with no sink for its carbon": [0, 0, 0, 0.013, 0.14, 1.3, 9.9], "Ni from the precursor alone, if its residues can form solids, and its carbon graphite, with no barrier": [0, 0, 0, 0.013, 0.14, 1.3, 9.8], "atoms from AlH3(N(CH3)3) alone, in one dose after a long exposure of the clean face": [0.6, 18, 510, 8900, 95000, 690000, 11000000], "C left in broken ligands by its first dose": [6.7, 6.8, 6.8, 6.7, 6.6, 6.5, 6.6], "at_75_°C_where_the_cycles_give_no_growth": {"left_on_each_nm2": {"Al(N(CH3)3)*": 3.4, "CH3NC(CH3)NC*": 3.0, "CH3NC(CH3)NCH*": 0.6, "CN*": 0.17}, "most_limiting_step": "AlH(N(CH3)3)* → AlH* + N(CH3)3*, in the dose and purge of AlH3(N(CH3)3). Its barrier on the bare face is 0.76 eV. Made ten times faster both ways, it raises the growth a few cycles later from 0.024 to 0.22, the most of 23 tried that pile up no residue. Over the last 20 of 200 more cycles the mean growth is 0.18 with that haste, and 0.033 without."}}, "optB88-vdW": {"outcomes": {"50 to 175 °C": "the cycles deposit an excess of the co-reactant's metal, off the film's composition, with solid AlN favoured; a dose converts or removes nearly all of the main solid within reach, so the amounts may depend on that assumed depth; the co-reactant by itself, from the clean face, goes on depositing its own metal", "200 to 575 °C": "unlimited growth, off the film's composition, with solid C favoured; a dose converts or removes nearly all of the main solid within reach, so the amounts may depend on that assumed depth; the co-reactant by itself, from the clean face, goes on depositing its own metal", "600 to 650 °C": "unlimited growth, off the film's composition, with solid C favoured; the co-reactant by itself, from the clean face, goes on depositing its own metal"}, "°C": [100, 150, 200, 250, 300, 350, 400], "Ni in a cycle": [4.8, 7.1, 76, 870, 6100, 31000, 110000], "Al in a cycle": [1000000, 8300000, 13000000, 12000000, 12000000, 11000000, 11000000], "Ni from the precursor alone, with no sink for its carbon": [0.13, 0.77, 18, 690, 4900, 19000, 46000], "Ni from the precursor alone, if its residues can form solids, and its carbon graphite, with no barrier": [0.13, 0.77, 19, 690, 4700, 17000, 40000], "atoms from AlH3(N(CH3)3) alone, in one dose after a long exposure of the clean face": [1000000, 8300000, 13000000, 12000000, 12000000, 11000000, 11000000], "C left in broken ligands by its first dose": [0.29, 3.3, 3.5, 3.4, 2.5, 2.0, 1.4]}, "RPBE": {"outcomes": {"50 to 200 °C": "the cycles deposit an excess of the co-reactant's metal, off the film's composition; the co-reactant by itself, from the clean face, goes on depositing its own metal", "225 °C": "unlimited growth, off the film's composition, with solid AlN favoured; the co-reactant by itself, from the clean face, goes on depositing its own metal", "250 to 275 °C": "unlimited growth, off the film's composition, with solid AlN favoured; a dose converts or removes nearly all of the main solid within reach, so the amounts may depend on that assumed depth; the co-reactant by itself, from the clean face, goes on depositing its own metal", "300 to 625 °C": "unlimited growth, off the film's composition, with solid AlN favoured; the co-reactant by itself, from the clean face, goes on depositing its own metal", "650 °C": "unlimited growth, off the film's composition; the co-reactant by itself, from the clean face, goes on depositing its own metal"}, "°C": [100, 150, 200, 250, 300, 350, 400], "Ni in a cycle": [2.2, 2.2, 2.3, 4.4, 7.8, 4.0, 2.0], "Al in a cycle": [460000, 3700000, 12000000, 12000000, 12000000, 11000000, 11000000], "Ni from the precursor alone, with no sink for its carbon": [0, 0.015, 0.42, 2.5, 7.1, 4.0, 2.0], "Ni from the precursor alone, if its residues can form solids, and its carbon graphite, with no barrier": [0, 0.015, 0.42, 2.5, 7.1, 4.0, 2.0], "atoms from AlH3(N(CH3)3) alone, in one dose after a long exposure of the clean face": [460000, 3700000, 12000000, 12000000, 12000000, 11000000, 11000000], "C left in broken ligands by its first dose": [0, 0, 0, 0, 0, 0, 0]}, "rev-vdW-DF2, if every adsorbate crowds every other": {"50 to 150 °C": "the cycles deposit an excess of the co-reactant's metal, off the film's composition; the co-reactant by itself, from the clean face, goes on depositing its own metal", "175 to 300 °C": "unlimited growth, off the film's composition, with solid AlN favoured; the co-reactant by itself, from the clean face, goes on depositing its own metal", "325 to 350 °C": "unlimited growth, off the film's composition, with solid Al4C3 favoured; the co-reactant by itself, from the clean face, goes on depositing its own metal", "375 to 650 °C": "the cycles deposit an excess of the co-reactant's metal; the co-reactant by itself, from the clean face, goes on depositing its own metal"}}, "one_simulated_cycle": {"about": "Cycle 100 of rev-vdW-DF2's simulation at 50 °C, on each nm². Only the largest amounts are given.", "doses": [{"dose": "Ni(Me-amd)2", "gases_given_off_less_taken_up": {"Ni(Me-amd)2(g)": -4.4, "AlH2(Me-amd)(g)": 2.4, "HMe-amd(g)": 0.078, "H2(g)": 0.046, "CH3NC(CH3)NCH2(g)": 0.019}, "left_after_its_purge": {"Al*": 13, "Al(Me-amd)*": 3.2, "Me-amd*": 3.2, "CH3NC(CH3)NC*": 0.22, "H*": 0.059}, "change_in_solids": {"Al(s)": -14, "NiAl3(s)": 4.3}}, {"dose": "AlH3(N(CH3)3)", "gases_given_off_less_taken_up": {"H2(g)": 74000, "AlH3(N(CH3)3)(g)": -50000, "N(CH3)3(g)": 50000, "AlH2(Me-amd)(g)": 6.2}, "left_after_its_purge": {"Al*": 13, "AlH*": 4.1, "Al(Me-amd)*": 0.42, "H*": 0.23}, "change_in_solids": {"Al(s)": 50000}}]}, "simulated_window_up_to_400_°C": {"rev-vdW-DF2": "none", "r²SCAN+rVV10": "none", "optB88-vdW": "none", "RPBE": "none", "agreement": "No functional has one.", "rev-vdW-DF2, if every adsorbate crowds every other": "none"}}